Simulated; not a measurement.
{"formula": "Na14Cd2O9", "space_group": "P-3", "property": "Seebeck coefficient against doping and temperature", "of": {"carriers": "holes"}, "method": {"name": "Boltzmann equation at a constant relaxation time, on r²SCAN's bands with spin–orbit coupling", "program": "The DFT code and BoltzTraP2 26.3.1", "known_error": "In our only tests with gaps over 1 eV in r²SCAN, on three oxides and TiCoSb, whose gaps reach 2.2 eV, it fell short of all 14 measured coefficients, typically by a third. Our checks add no k-points between the lines that a note describes, so a value can occasionally be off by several times what they show, above all where many bands cross near an edge, as in a supercell."}, "notes": ["Each mass is that of one parabolic band with as many holes and the same conductivity or Seebeck coefficient.", "The values without an axis are for grains of all orientations side by side.", "While one sign of carrier conducts, the coefficient depends on how the relaxation time changes with energy, and not on its length. The second set of values has scattering in proportion to the density of states, which in doped crystals missed measurements by more, nearly always falling short, and sometimes had the wrong sign.", "Doping only moves the Fermi level in the static crystal's bands, which is crude at 10²¹ per cm³. Phonon drag and polarons are left out, and whether the crystal can be so doped or so heated isn't calculated.", "The remaining notes are on the crystal's structure and ground state.", "The gap of an oxide of Zn, Cd, In or tetravalent Sn in r²SCAN is often half the real one."], "caution": "Some of these results are doubtful; see the notes after them.", "values": {"net_doping_per_cm3": [1e+18, 1e+19, 1e+20, 1e+21], "seebeck_coefficient_microvolt_per_K": {"300 K": [851, 653, 454, 257], "600 K": [917, 718, 520, 322], "900 K": [943, 746, 547, 349]}, "seebeck_coefficient_with_scattering_by_density_of_states_microvolt_per_K": {"300 K": [846, 647, 449, 256], "600 K": [936, 737, 539, 342], "900 K": [807, 770, 573, 375]}, "seebeck_coefficient_by_axis_microvolt_per_K": {"a": {"300 K": [844, 646, 448, 250], "600 K": [908, 710, 512, 314], "900 K": [938, 741, 542, 344]}, "c": {"300 K": [869, 671, 473, 277], "600 K": [935, 736, 538, 340], "900 K": [954, 756, 558, 359]}}, "conductivity_over_relaxation_time_1e18_per_ohm_m_s": {"300 K": [0.00094, 0.0094, 0.093, 0.89], "600 K": [0.00071, 0.0071, 0.071, 0.7], "900 K": [0.00063, 0.0063, 0.063, 0.63]}, "conductivity_over_relaxation_time_by_axis_1e18_per_ohm_m_s": {"a": {"300 K": [0.001, 0.01, 0.1, 0.98], "600 K": [0.00074, 0.0074, 0.074, 0.72], "900 K": [0.00064, 0.0064, 0.064, 0.63]}, "c": {"300 K": [0.00074, 0.0074, 0.074, 0.71], "600 K": [0.00067, 0.0067, 0.066, 0.66], "900 K": [0.00063, 0.0063, 0.063, 0.63]}}, "fermi_level_below_the_valence_band_top_eV": {"300 K": [-0.21, -0.15, -0.09, -0.03], "600 K": [-0.46, -0.34, -0.22, -0.1], "900 K": [-0.72, -0.54, -0.36, -0.18]}, "conductivity_mass_in_electron_masses": {"300 K": [30, 30, 30, 32], "600 K": [39, 39, 40, 40], "900 K": [44, 44, 44, 45]}, "seebeck_mass_in_electron_masses": {"300 K": [16, 16, 16, 16], "600 K": [13, 13, 13, 13], "900 K": [11, 11, 11, 11]}, "highest_power_factor_over_relaxation_time_1e10_W_per_m_K2_s": {"300 K": 5.9, "600 K": 7.3, "900 K": 7.6}, "doping_at_that_power_factor_per_cm3": {"300 K": 1e+21, "600 K": 1e+21, "900 K": 1e+21}, "seebeck_coefficient_at_that_power_factor_microvolt_per_K": {"300 K": 257, "600 K": 322, "900 K": 349}, "gap_of_these_bands_eV": 1.97}, "structure": {"cell": {"a": 6.728, "c": 9.374}, "sites": [["Na", "2c", 0, 0, 0.2539], ["Na", "6g", 0.0411, 0.3583, 0.0922], ["Na", "6g", 0.0609, 0.6867, 0.4094], ["Cd", "2d", "1/3", "2/3", 0.7403], ["O", "1a", 0, 0, 0], ["O", "2d", "1/3", "2/3", 0.9753], ["O", "6g", 0.0388, 0.6947, 0.6598]], "relaxed_in": "r²SCAN", "starting_structure": "a calculated one from the Materials Project"}, "ground_state": {"method": "r²SCAN", "program": "dft", "energy_above_hull_meV_per_atom": 2, "magnetic_order": "none"}, "notes_on_the_results": {"notes": ["The holes are so heavy that they may hop rather than move in bands, which the calculation assumes.", "The bands have a gap of 1.97 eV, against a gap of 1.97 eV without spin–orbit coupling.", "Within 0.3 eV of their top, the valence bands have maxima at Γ (one valley, shared by 2 bands), at Γ (one valley, 0.02 eV lower), at a point near k = (0.52, −0.23, 0.29) (2 valleys, 0.07 eV lower), at a point near k = (0.67, −0.33, 0.4) (2 valleys, shared by 2 bands, 0.08 eV lower) and further off at other points. Here k is in the reciprocal axes of the conventional cell. Valleys with a barrier of under 15 meV between them count as one. Where two bands cross, the interpolation can make the crossing look like a valley.", "The sums count the calculated bands' states within 1.2 eV of the band edges, with BoltzTraP2's limit on the Fermi function's argument (fd._FD_XMAX) set to 60. For the second set, our script finds the mean squared velocity at each energy in bins of 0.005 meV, on up to eight randomly shifted k-meshes.", "BoltzTraP2 interpolated the bands from 441 k-points that symmetry leaves distinct, and misses further points near the edges by about 1 meV. The crystal's lattice planes lie up to 9.4 Å apart, so each k-point near a band edge was put on a line of 16 across the zone, at right angles to those planes. As a check, the sums were repeated with lines of half as many, and with a Fourier series that is smoother from one line to the next, each time with other random shifts. That changes the given tables of Seebeck coefficients and conductivities by 3% or less, with a coefficient's size taken as at least 86 μV/K and at most 500.", "At 900 K and light doping, the undoped crystal's own electrons and holes shrink the second set's values. Those values then hang on the gap.", "The highest power factor is sought among the dopings of 10¹⁷ to 10²¹ per cm³ that give the coefficient the carriers' own sign, and leave the Fermi level within 0.5 eV of the gap. At 300, 600 and 900 K it is still rising at one of those limits."]}, "run_times": {"this_property": ["r²SCAN+SOC single point with band energies, 3 runs (25 atoms, 24 k-points): from 21 s (bands at 28 k-points) to 31 s (bands at 17 k-points) on 16 vCPUs, summing to 75 s.", "r²SCAN+SOC single point with band energies, 3 runs (25 atoms, 24 k-points): from 2.0 min (bands at 129 k-points) to 3.9 min (bands at 128 k-points) on 16 vCPUs (Intel Xeon), summing to 8.2 min.", "BoltzTraP2, band interpolation and Boltzmann transport, 3 runs (25 atoms, 22 bands): from 41 s (221 irreducible k-points) to 46 s (441 irreducible k-points) on 4 vCPUs (AMD EPYC), summing to 2.1 min.", "BoltzTraP2, band interpolation and search for valleys (25 atoms, 22 bands, 62 irreducible k-points): 3 s on 4 vCPUs (AMD EPYC).", "Together these used 2.7 vCPU-hours."]}}